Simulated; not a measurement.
{"formula": "SrGa2Sb2O7", "space_group": "R32", "property": "Mössbauer parameters", "of": {"nucleus": "121Sb"}, "method": {"name": "r²SCAN", "program": "dft", "known_error": "In our tests its isomer shifts missed 16 measured ones by 0.5 mm/s on average, and its quadrupole couplings missed 83 measured ones of various elements, three of them Sb's, by 10% in the median."}, "notes": ["The parameters are for atoms at rest. Velocities are for the γ ray of 37.13 keV. The coupling is eQVzz, for the ground level's tabulated quadrupole moment Q of −543 mb (Stone, IAEA, INDC(NDS)-0833, 2021).", "The isomer shift is against InSb, from the density at the nucleus by a straight line that is fitted to the measured shifts of 16 sites. In our tests that line put InSb itself at +0.47 mm/s, and not at zero. How well it ranks similar crystals hasn't been tested.", "Spin–orbit coupling is left out, which can move the gradients at and beside Sb. In our tests it moved some heavy elements' by next to nothing, and Bi's in Bi₂Se₃ by over half.", "The remaining notes are on the crystal's structure and ground state.", "The gap in r²SCAN is typically 20 to 30% too narrow, by our tests."], "values": {"sites": {"Sb": {"isomer_shift_mm_per_s": -2.01, "quadrupole_coupling_mm_per_s": 15.02, "Vzz_1e21_V_per_m2": -34.3, "asymmetry": 0, "Vzz_axis": "along c"}}}, "structure": {"cell": {"a": 5.422, "c": 23.914}, "sites": [["Sr", "3a", 0, 0, 0], ["Ga", "6c", 0, 0, 0.4249], ["Sb", "6c", 0, 0, 0.2232], ["O", "3b", 0, 0, 0.5], ["O", "18f", 0.0102, 0.6267, 0.9343]], "relaxed_in": "r²SCAN", "starting_structure": "a calculated one, made by putting other elements into a structure from the Materials Project or the Crystallography Open Database and relaxing it with the learned potential PET-OMat"}, "ground_state": {"method": "r²SCAN", "program": "dft", "energy_above_hull_meV_per_atom": 32, "magnetic_order": "none"}, "notes_on_the_results": {"notes": ["By Löwdin's projections, Sb's valence shell holds 1.58 s and 1.92 p electrons, of which the p orbital along the axis of Vzz holds 0.88 electrons, and the two across it 0.52 each on average. These counts move charge from anions to cations, so they compare only between sites with like neighbours, and to about 0.03 electron. In our tests such counts followed large changes of a gradient, but not always those of about 10%. In a few test crystals an s electron was worth about −19 mm/s of shift, and a p electron +1."]}, "run_times": {"this_property": ["r²SCAN single point with electric field gradients (12 atoms, 196 k-points): 10 s on 4 vCPUs (AMD EPYC).", "r²SCAN single point (12 atoms, 196 k-points): 21 s on 4 vCPUs (AMD EPYC).", "Together these used 2.1 vCPU-minutes."]}}